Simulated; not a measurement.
{"step": "NCHO* + O* → NCO* + OH*", "face": "Cu(111)", "about": "Part of a network of reactions for the thermal atomic layer deposition of Cu on itself. The slab was cut from the crystal at rev-vdW-DF2's lattice (a = 3.608 Å), and is 6.2 Å thick, with its lowest 50% of atoms held. In rev-vdW-DF2's tests of this slab with Cl, CO and an adatom, a finer k-mesh than the energies' moved an energy of adsorption by up to 0.02 eV (1.4%), a wider cell (where the site was the same) by 0.03 eV (2.2%), and more held layers by 0.04 eV (3.0%), where the percentages are of those energies' mean size.", "method": "Plane-wave PAW DFT in our DFT code. rev-vdW-DF2 made the structures and vibrations, from starts that learned potentials proposed, and r²SCAN+rVV10, optB88-vdW and RPBE are single points on those structures. optB88-vdW is close kin to rev-vdW-DF2, so their agreement shows little, and RPBE has no dispersion, so it binds large fragments too weakly. A star marks what is adsorbed. Each fragment is alone in its cell on a clean face, where a film that grows is crowded and rough. Energies are electronic, with no zero-point energy unless they say so. The slab is Cu64, with its lowest 32 atoms held, in a cell of 0.90 nm² by 22.5 Å, with a dipole correction. Its k-mesh is 2×2 shifted for structures and 4×4 shifted for energies, which are extrapolated from a Gaussian smearing of 0.2 eV. Each energy had a search for lower electronic states. rev-vdW-DF2's also tested for a magnet, and the other methods have spin only where it found one. Wavenumbers are with the slab held still, so by the reduced mass the stretch of a bond to one of its atoms is too low, by up to about half where that atom is much the lighter. Reactants and products are each at their lowest found, and apart, from runs that aren't among those timed here. Atoms count as bonded within 1.22 times the sum of their covalent radii plus 0.1 Å, and hollows of different stacking aren't told apart.", "search": "The learned potential PET-MAD began 18 scans and 40 guesses with the bonds half made, and refined the lowest, which it also tried at 24 other places. Another learned potential climbed from 32 copies of the lowest tops. DFT tried 3 of the lowest paths, and a lower one may exist. Moves between sites and conformers are taken to be faster than the step. One calculator jumped between all these structures, which is the likely cause of any warning on its trajectory's energy.", "known_errors": ["Against 15 barriers of small molecules on Ru, Rh, Ir and NiAl, derived from measurements (three are those of functionals that match molecular beams, one of them RPBE), the mean absolute error was 0.41 eV (46% of the mean size) in rev-vdW-DF2, 0.50 (55%) in r²SCAN+rVV10, 0.35 (39%) in optB88-vdW and 0.16 (18%) in RPBE. On average rev-vdW-DF2 put the 7 from the gas 0.56 eV (77%) too low, the 5 splittings on the surface 0.29 eV (31%) too low and the 3 recombinations 0.28 eV (22%) too high. In rev-vdW-DF2, 29 differences between them of over 0.2 eV (0.87 on average) were 58% off, and 86% had the right sign. So rev-vdW-DF2 missed our pass mark (0.2 eV and 25%, with differences under 50% off and 85% right in sign). RPBE met it. Trends between faces are barely tested. No measured case had a halogen, a precursor or a large ligand, or was on Mo or a silicide.", "A random 162 steps were searched again on PET-MAD alone, about three times as hard and from another seed. In rev-vdW-DF2 its top was over 0.1 eV lower (about 14% of a typical barrier) in 24, and that much higher in 11. Only 10 of the lower ones were converged saddles that lead to the products, and those were at most 0.5 eV lower.", "As a test of the program alone, VASP made r²SCAN+rVV10 single points on the same structures for 1099 steps of smaller fragments without spin. Its barriers differed from our DFT code's by a mean 0.004 eV (0.6% of their mean size), and by at most 0.03."], "outcome": "The top is a saddle that was converged on DFT's forces, with a negative curvature along its mode. DFT relaxations from its two sides gave the structures before and after it. Those could stop at 0.05 eV/Å, so either may be a shelf and no true minimum.", "top_above_the_reactants_eV": {"rev-vdW-DF2": 1.16, "r²SCAN+rVV10": 1.37, "optB88-vdW": 1.21, "RPBE": 1.03, "range": "0.34 eV, 29% of their mean size (0.21 eV without RPBE)"}, "reaction_energy_eV": {"rev-vdW-DF2": -1.01, "r²SCAN+rVV10": -1.02, "optB88-vdW": -1.0, "RPBE": -1.22, "range": "0.22 eV, 21% of their mean size (0.02 eV without RPBE)", "signs": "agree"}, "rates": {"about": "By transition-state theory, at kT/h over the highest in free energy of the top and the two sides, with no tunnelling, diffusion or count of equivalent paths. Where two fragments meet, a constant is per site, and is to be multiplied by both coverages. The adsorbate's atoms vibrate harmonically on a rigid slab, with imaginary modes and those under 50 cm⁻¹ raised to that, which understates the entropy of what is loosely bound.", "°C": [200, 300, 400], "forward": {"rev-vdW-DF2_zero_point_change_to_the_top_eV": -0.15, "rev-vdW-DF2_prefactor_over_the_top_at_300_°C_per_s": "1.7e+13", "log10_rate_constant_per_s": {"rev-vdW-DF2": [2.4, 4.3, 5.7], "r²SCAN+rVV10": [0.2, 2.5, 4.2], "optB88-vdW": [1.9, 3.9, 5.3], "RPBE": [3.8, 5.5, 6.7], "range": [3.6, 3.0, 2.5], "range_without_RPBE": [2.2, 1.8, 1.5]}}, "backward": {"rev-vdW-DF2_zero_point_change_to_the_top_eV": -0.14, "rev-vdW-DF2_prefactor_over_the_top_at_300_°C_per_s": "9.0e+11", "log10_rate_constant_per_s": {"rev-vdW-DF2": [-9.7, -5.9, -3.3], "r²SCAN+rVV10": [-12.0, -7.8, -4.9], "optB88-vdW": [-10.0, -6.2, -3.5], "RPBE": [-10.5, -6.6, -3.8], "range": [2.3, 1.9, 1.6], "range_without_RPBE": [2.3, 1.9, 1.6]}}}, "in_rev-vdW-DF2": {"apart": {"NCHO*": "N to 3 Cu; O to 1 Cu", "O*": "O to 3 Cu", "NCO*": "N to 3 Cu", "OH*": "O to 3 Cu"}, "along_the_path": {"before": {"eV_against_the_top_on_the_structures_mesh": -0.94, "parting_C2–H3_Å": 1.11, "forming_H3–O5_Å": 4.18, "bonded": "N to 3 Cu; O to 1 Cu; O to 3 Cu"}, "top": {"eV_against_the_top_on_the_structures_mesh": 0.0, "parting_C2–H3_Å": 1.28, "forming_H3–O5_Å": 1.42, "bonded": "N to 3 Cu; O to 3 Cu"}, "after": {"eV_against_the_top_on_the_structures_mesh": -2.14, "parting_C2–H3_Å": 2.9, "forming_H3–O5_Å": 0.97, "bonded": "N to 3 Cu; O to 3 Cu"}}, "at_the_top": {"bonds_to_the_slab_Å": {"N1–Cu(s)": [1.91, 1.94, 2.05], "O5–Cu(s)": [1.91, 1.92, 2.06]}, "own_bonds_Å": {"N1–C2": 1.34, "C2–H3": 1.28, "C2–O4": 1.21}, "bader_charge_e": -1.52, "bader_charges_e": {"N1": -1.14, "C2": 1.32, "H3": 0.29, "O4": -1.03, "O5": -0.95}, "work_function_eV": {"clean": 5.02, "with_it": 5.86}, "d_band_centre_of_the_bonded_atoms_when_clean_eV": -2.44, "largest_move_of_a_slab_atom_Å": 0.15, "wavenumbers_cm-1": "1229i 46 148 199 260 293 352 363 452 576 666 1016 1083 1444 1712", "structure_Å": "N1 0.00 0.00 1.27; C2 0.53 -0.06 2.50; H3 1.78 -0.04 2.24; O4 0.14 -0.12 3.64; O5 2.81 -0.01 1.26; Cu(s) 0.11 -1.49 0.03; Cu(s) -1.22 0.89 0.11; Cu(s) 1.40 0.87 0.05; Cu(s) 4.04 0.89 0.11; Cu(s) 2.74 -1.48 0.03"}}, "run_times": ["a search for a fragment's poses with the learned potential PET-MAD (68 atoms): 309 s on 16 vCPUs (Intel Xeon).", "a search for a step's saddles with the learned potential PET-MAD (69 atoms): 657 s on 16 vCPUs (Intel Xeon).", "rev-vdW-DF2 search for a saddle and its ends in our DFT code, with the learned potential PET-MAD choosing the steps (69 atoms): 669 s on 16 vCPUs (AMD EPYC).", "rev-vdW-DF2 relaxation of a slab in our DFT code (64 atoms): 33 s on 16 vCPUs (AMD EPYC).", "rev-vdW-DF2 single point on a slab in our DFT code, with a search for lower electronic states, 3 runs (64 to 69 atoms): 61 to 494 s each on 16 vCPUs (AMD EPYC, Intel Xeon).", "r²SCAN+rVV10 single point on a slab in our DFT code, with a search for lower electronic states, 2 runs (64 to 69 atoms): 156 to 496 s each on 16 vCPUs (AMD EPYC, Intel Xeon).", "optB88-vdW single point on a slab in our DFT code, with a search for lower electronic states, 2 runs (64 to 69 atoms): 51 to 89 s each on 16 vCPUs (AMD EPYC).", "RPBE single point on a slab in our DFT code, with a search for lower electronic states, 2 runs (64 to 69 atoms): 42 to 91 s each on 16 vCPUs (AMD EPYC, Intel Xeon).", "searches for saddles and their ends with a learned potential, and not DFT (69 atoms): 24 s on one shared H100.", "rev-vdW-DF2 force constants of an adsorbate by finite differences in our DFT code (69 atoms): 428 s on 16 vCPUs (AMD EPYC)."]}